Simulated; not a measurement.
{"material": "Sn(100) on Ta-ended TaN(10−12) (tungsten carbide structure)", "family": "metal films on conducting carbides and nitrides", "design": {"metal": "Sn(100)", "substrate": "theta-TaN(10-12):Ta"}, "interface": "Sn(100) on Ta-ended TaN(10−12) (tungsten carbide structure)", "metal_structure": "β-tin", "model": "A clean film on a clean face, at 0 K. It is strained to a common cell with at least six of its atoms to a layer, and never to a smaller one or a multiple of that, even where the two lattices match, so it usually meets the face at many different sites. The work of adhesion is the work to part them, or twice the metal's surface energy if that is less. The contact angle follows from it by the Young–Dupré equation.", "method": "r²SCAN+rVV10 with PAW at 450 eV, in the DFT code. The learned potential PET-MAD searched for the face's reconstruction and the film's placing, and DFT relaxed the lowest that it found, with the ceramic's lower half held and the film's outer layers rigid. There is no dipole correction. Each material's crystal and surface energy, and an insulator's band edges, were calculated once beforehand, and aren't among this design's timed runs.", "check_against_measurements": {"summary": "The work of adhesion was compared with published wetting, mostly read at second hand (Samsonov 1980, Xiao 1996, Nicholas 1998, Frage 2002, and others). Nearly all is of liquid drops, whose works were divided by 0.78, the median ratio of the liquids' measured tensions to the calculated surface energies. Only six pairs on these crystals were scored, too few for a verdict. Changes between Ag, Cu, Co and Ni on TiN were 0.89 J/m² off, against 1.68 for predicting none. The one change of substrate was 2.7 J/m² off, against a single doubtful angle for Co on ZrN, so the least change is supported only for a change of metal. On TiN and TiC, Ag, Cu, Co and Sn came out 0.5 to 1.2 J/m² too high. Pairs that reacted in the laboratory or were disputed were left out, though some are allowed here, such as Co on TiC. The angle was not scored, and the height is unchecked. Those six are all on the rock salt structure. Two that were found later, Cu on Mo₂C and Ag on Ti₂SnC, were missed by 0.1 and 0.2 J/m². The second was calculated to wet fully, so its value is just twice silver's surface energy. The other structures are unchecked, as are films of Sb, Bi and compounds.", "properties": {"work of adhesion": {"bar": "missed, with an error in a change of 1.30 J/m² where at most 0.45 was allowed, on 4 independent changes where 8 were needed", "least_change_taken_as_resolved": "1.5 J/m²"}}}, "warnings": ["This face's ending names its highest atoms, or an ionic crystal's highest cation, which needn't make up its whole outer plane."], "caution": "Some of these results are doubtful; see the notes after them.", "work_of_adhesion_J_per_m2": 1.19, "work_to_part_J_per_m2": 2.86, "work_to_part_before_sides_relax_J_per_m2": 3.36, "work_to_part_by_PET_MAD_J_per_m2": 2.75, "given_back_as_sides_relax_J_per_m2": {"film": 0.33, "ceramic": 0.18}, "contact_angle_degrees": 0, "metal_surface_energy_J_per_m2": 0.59, "ceramic_surface_energy_mean_of_both_faces_J_per_m2": 3.75, "first_layer_above_highest_ceramic_atom_angstrom": 2.02, "first_layer_to_nearest_ceramic_atom": {"Sn–N": {"least_angstrom": 3.13, "mean_angstrom": 3.51, "film_atoms": 12, "film_atoms_near_the_least": 6, "near_means_within_angstrom": 0.35}, "Sn–Ta": {"least_angstrom": 2.85, "mean_angstrom": 2.89, "film_atoms": 12, "film_atoms_near_the_least": 12, "near_means_within_angstrom": 0.35}}, "in_the_top_angstrom_of_a_cell_of_the_bare_face": "1 Ta and 1 N", "area_angstrom2": 119.7, "film_principal_strains": [0.0552, 0.021], "angle_as_laid_between_film_shortest_in_plane_bond_and_face_shortest_repeat_degrees": 13.4, "k_mesh": [4, 2, 1], "crystals": ["TaN is indexed in P-6m2, with a = 2.930 Å, c = 2.880 Å, as DFT relaxed it. It started from the Crystallography Open Database's entry 1538016, which PET-MAD relaxed first."], "structure_relaxed_by_PET_MAD": {"cell_angstrom": [[-3.9, 5.237, 0.0], [-13.103, -13.091, 0.0], [0.0, 0.0, 30.033]], "elements": ["N", "N", "N", "N", "N", "N", "N", "Ta", "Ta", "Ta", "Ta", "Ta", "Ta", "Ta", "N", "N", "N", "N", "N", "N", "N", "Ta", "Ta", "Ta", "Ta", "Ta", "Ta", "Ta", "N", "N", "N", "N", "N", "N", "N", "Ta", "Ta", "Ta", "Ta", "Ta", "Ta", "Ta", "N", "N", "N", "N", "N", "N", "N", "Ta", "Ta", "Ta", "Ta", "Ta", "Ta", "Ta", "N", "N", "N", "N", "N", "N", "N", "Ta", "Ta", "Ta", "Ta", "Ta", "Ta", "Ta", "N", "N", "N", "N", "N", "N", "N", "Ta", "Ta", "Ta", "Ta", "Ta", "Ta", "Ta", "N", "N", "N", "N", "N", "N", "N", "Ta", "Ta", "Ta", "Ta", "Ta", "Ta", "Ta", "Sn", "Sn", "Sn", "Sn", "Sn", "Sn", "Sn", "Sn", "Sn", "Sn", "Sn", "Sn", "Sn", "Sn", "Sn", "Sn", "Sn", "Sn", "Sn", "Sn", "Sn", "Sn", "Sn", "Sn", "Sn", "Sn", "Sn", "Sn", "Sn", "Sn", "Sn", "Sn", "Sn", "Sn", "Sn", "Sn", "Sn", "Sn", "Sn", "Sn", "Sn", "Sn", "Sn", "Sn", "Sn", "Sn", "Sn", "Sn"], "positions_angstrom": [[-12.936, -11.536, 5.5], [-11.621, -8.918, 5.5], [-10.306, -6.3, 5.5], [-8.992, -3.681, 5.5], [-7.677, -1.063, 5.5], [-1.148, -1.063, 5.5], [-6.362, 1.555, 5.5], [-13.139, -9.795, 6.269], [-11.825, -7.176, 6.269], [-10.51, -4.558, 6.269], [-9.195, -1.94, 6.269], [-7.881, 0.678, 6.269], [-1.351, 0.678, 6.269], [-2.666, -1.94, 6.269], [-13.695, -6.237, 6.782], [-12.381, -3.619, 6.782], [-7.166, -6.237, 6.782], [-5.852, -3.619, 6.782], [-4.537, -1.0, 6.782], [-15.01, -8.855, 6.782], [-3.222, 1.618, 6.782], [-15.614, -6.913, 7.394], [-10.4, -9.531, 7.394], [-9.085, -6.913, 7.394], [-7.77, -4.294, 7.394], [-6.456, -1.676, 7.394], [-3.826, 3.561, 7.394], [-5.141, 0.942, 7.394], [-12.401, -8.526, 8.01], [-11.086, -5.908, 8.01], [-9.772, -3.289, 8.01], [-8.457, -0.671, 8.01], [-7.142, 1.947, 8.01], [-13.716, -11.144, 8.01], [-1.928, -0.671, 8.01], [-14.34, -9.192, 8.775], [-13.026, -6.573, 8.775], [-11.711, -3.955, 8.775], [-10.396, -1.337, 8.775], [-5.182, -3.955, 8.775], [-2.552, 1.282, 8.775], [-3.867, -1.337, 8.775], [-11.064, -10.837, 9.154], [-9.749, -8.218, 9.154], [-8.435, -5.6, 9.154], [-7.12, -2.982, 9.154], [-5.805, -0.364, 9.154], [-16.279, -8.218, 9.154], [-4.491, 2.255, 9.154], [-11.697, -8.88, 10.01], [-10.38, -6.264, 10.015], [-9.066, -3.644, 10.021], [-7.749, -1.024, 10.023], [-6.436, 1.594, 10.021], [-13.009, -11.497, 10.008], [-1.22, -1.025, 10.011], [-13.638, -7.905, 10.463], [-12.326, -5.288, 10.459], [-10.998, -2.676, 10.47], [-5.787, -5.29, 10.468], [-4.47, -2.675, 10.474], [-14.955, -10.522, 10.449], [-3.163, -0.052, 10.453], [-15.599, -8.561, 11.256], [-14.283, -5.942, 11.265], [-9.066, -8.566, 11.26], [-7.745, -5.947, 11.256], [-6.431, -3.327, 11.266], [-3.808, 1.911, 11.252], [-5.118, -0.71, 11.26], [-11.022, -7.582, 11.692], [-9.701, -4.974, 11.721], [-8.385, -2.347, 11.719], [-7.063, 0.279, 11.726], [-5.753, 2.896, 11.714], [-12.342, -10.2, 11.686], [-0.548, 0.277, 11.692], [-12.993, -8.23, 12.565], [-11.668, -5.617, 12.558], [-10.348, -3.007, 12.583], [-9.033, -0.377, 12.587], [-3.81, -2.995, 12.592], [-14.307, -10.852, 12.54], [-2.506, -0.378, 12.544], [-14.908, -7.278, 12.815], [-13.613, -4.645, 12.84], [-8.371, -7.283, 12.794], [-7.074, -4.647, 12.803], [-5.732, -2.035, 12.81], [-3.106, 3.204, 12.806], [-4.412, 0.588, 12.802], [-16.779, -7.929, 13.755], [-11.605, -10.566, 13.736], [-10.266, -7.991, 13.733], [-8.898, -5.406, 13.771], [-7.6, -2.768, 13.778], [-4.93, 2.528, 13.769], [-6.238, -0.127, 13.787], [-6.393, 4.265, 15.456], [-12.306, 1.157, 16.269], [-16.107, -3.348, 15.722], [-8.628, 6.082, 16.108], [-9.884, -1.523, 15.251], [-14.578, -6.974, 15.875], [-4.679, 7.154, 15.548], [-9.975, 3.285, 16.094], [-15.232, 0.226, 15.371], [-7.016, 8.725, 16.035], [-8.326, 0.985, 15.365], [-12.631, -2.223, 16.089], [-3.473, 4.475, 18.765], [-8.244, 1.008, 18.527], [-13.572, -2.085, 18.844], [-5.167, 7.016, 18.571], [-10.564, 3.774, 18.854], [-15.5, 0.229, 18.52], [-6.303, 3.316, 18.529], [-11.113, -0.06, 18.744], [-16.136, -3.788, 18.694], [-8.066, 5.71, 18.893], [-13.477, 2.588, 18.676], [-14.34, -6.322, 18.717], [-6.786, 4.031, 21.6], [-11.804, 0.54, 21.6], [-16.821, -2.951, 21.6], [-8.736, 6.649, 21.6], [-9.854, -2.078, 21.6], [-14.871, -5.569, 21.6], [-4.765, 6.431, 21.6], [-9.782, 2.94, 21.6], [-14.8, -0.551, 21.6], [-6.715, 9.05, 21.6], [-7.832, 0.322, 21.6], [-12.85, -3.169, 21.6], [-3.302, 4.468, 24.534], [-8.32, 0.976, 24.534], [-13.337, -2.515, 24.534], [-5.252, 7.086, 24.534], [-10.27, 3.595, 24.534], [-15.287, 0.104, 24.534], [-6.299, 3.377, 24.534], [-11.316, -0.114, 24.534], [-16.334, -3.606, 24.534], [-8.248, 5.995, 24.534], [-13.266, 2.504, 24.534], [-14.384, -6.224, 24.534]]}, "structure_relaxed_by_DFT": {"cell_angstrom": [[-3.9, 5.237, 0.0], [-13.103, -13.091, 0.0], [0.0, 0.0, 30.033]], "elements": ["N", "N", "N", "N", "N", "N", "N", "Ta", "Ta", "Ta", "Ta", "Ta", "Ta", "Ta", "N", "N", "N", "N", "N", "N", "N", "Ta", "Ta", "Ta", "Ta", "Ta", "Ta", "Ta", "N", "N", "N", "N", "N", "N", "N", "Ta", "Ta", "Ta", "Ta", "Ta", "Ta", "Ta", "N", "N", "N", "N", "N", "N", "N", "Ta", "Ta", "Ta", "Ta", "Ta", "Ta", "Ta", "N", "N", "N", "N", "N", "N", "N", "Ta", "Ta", "Ta", "Ta", "Ta", "Ta", "Ta", "N", "N", "N", "N", "N", "N", "N", "Ta", "Ta", "Ta", "Ta", "Ta", "Ta", "Ta", "N", "N", "N", "N", "N", "N", "N", "Ta", "Ta", "Ta", "Ta", "Ta", "Ta", "Ta", "Sn", "Sn", "Sn", "Sn", "Sn", "Sn", "Sn", "Sn", "Sn", "Sn", "Sn", "Sn", "Sn", "Sn", "Sn", "Sn", "Sn", "Sn", "Sn", "Sn", "Sn", "Sn", "Sn", "Sn", "Sn", "Sn", "Sn", "Sn", "Sn", "Sn", "Sn", "Sn", "Sn", "Sn", "Sn", "Sn", "Sn", "Sn", "Sn", "Sn", "Sn", "Sn", "Sn", "Sn", "Sn", "Sn", "Sn", "Sn"], "positions_angstrom": [[-12.936, -11.536, 5.5], [-11.621, -8.918, 5.5], [-10.306, -6.3, 5.5], [-8.992, -3.681, 5.5], [-7.677, -1.063, 5.5], [-1.148, -1.063, 5.5], [-6.362, 1.555, 5.5], [-13.139, -9.795, 6.269], [-11.825, -7.176, 6.269], [-10.51, -4.558, 6.269], [-9.195, -1.94, 6.269], [-7.881, 0.678, 6.269], [-1.351, 0.678, 6.269], [-2.666, -1.94, 6.269], [-13.695, -6.237, 6.782], [-12.381, -3.619, 6.782], [-7.166, -6.237, 6.782], [-5.852, -3.619, 6.782], [-4.537, -1.0, 6.782], [-15.01, -8.855, 6.782], [-3.222, 1.618, 6.782], [-15.614, -6.913, 7.394], [-10.4, -9.531, 7.394], [-9.085, -6.913, 7.394], [-7.77, -4.294, 7.394], [-6.456, -1.676, 7.394], [-3.826, 3.561, 7.394], [-5.141, 0.942, 7.394], [-12.401, -8.526, 8.01], [-11.086, -5.908, 8.01], [-9.772, -3.289, 8.01], [-8.457, -0.671, 8.01], [-7.142, 1.947, 8.01], [-13.716, -11.144, 8.01], [-1.928, -0.671, 8.01], [-14.34, -9.192, 8.775], [-13.026, -6.573, 8.775], [-11.711, -3.955, 8.775], [-10.396, -1.337, 8.775], [-5.182, -3.955, 8.775], [-2.552, 1.282, 8.775], [-3.867, -1.337, 8.775], [-11.064, -10.837, 9.154], [-9.749, -8.218, 9.154], [-8.435, -5.6, 9.154], [-7.12, -2.982, 9.154], [-5.805, -0.364, 9.154], [-16.279, -8.218, 9.154], [-4.491, 2.255, 9.154], [-11.695, -8.883, 9.997], [-10.379, -6.264, 10.007], [-9.063, -3.646, 10.01], [-7.75, -1.026, 10.014], [-6.435, 1.592, 10.013], [-13.008, -11.498, 10.0], [-1.221, -1.025, 10.002], [-13.635, -7.906, 10.445], [-12.327, -5.288, 10.448], [-10.996, -2.677, 10.461], [-5.784, -5.29, 10.464], [-4.47, -2.674, 10.462], [-14.957, -10.522, 10.438], [-3.162, -0.051, 10.445], [-15.599, -8.559, 11.231], [-14.279, -5.942, 11.243], [-9.06, -8.569, 11.244], [-7.743, -5.953, 11.233], [-6.426, -3.328, 11.24], [-3.812, 1.911, 11.229], [-5.116, -0.71, 11.234], [-11.022, -7.582, 11.679], [-9.695, -4.981, 11.716], [-8.381, -2.349, 11.724], [-7.061, 0.275, 11.728], [-5.746, 2.897, 11.706], [-12.34, -10.2, 11.668], [-0.546, 0.276, 11.681], [-12.997, -8.241, 12.54], [-11.666, -5.626, 12.555], [-10.348, -3.006, 12.571], [-9.032, -0.381, 12.583], [-3.813, -2.993, 12.586], [-14.302, -10.844, 12.534], [-2.498, -0.372, 12.544], [-14.901, -7.276, 12.804], [-13.615, -4.644, 12.831], [-8.371, -7.294, 12.802], [-7.074, -4.653, 12.798], [-5.724, -2.041, 12.81], [-3.095, 3.207, 12.803], [-4.396, 0.582, 12.805], [-16.764, -7.925, 13.732], [-11.598, -10.563, 13.718], [-10.299, -7.972, 13.7], [-8.86, -5.43, 13.739], [-7.56, -2.795, 13.743], [-4.898, 2.517, 13.741], [-6.202, -0.146, 13.748], [-6.323, 4.258, 15.491], [-12.27, 1.114, 16.261], [-16.09, -3.381, 15.733], [-8.597, 6.074, 16.082], [-9.846, -1.535, 15.251], [-14.568, -6.944, 15.894], [-4.674, 7.121, 15.553], [-9.965, 3.297, 16.079], [-15.173, 0.063, 15.412], [-7.029, 8.771, 16.051], [-8.284, 0.969, 15.402], [-12.593, -2.333, 16.052], [-3.47, 4.522, 18.744], [-8.277, 1.062, 18.605], [-13.528, -2.083, 18.814], [-5.165, 7.047, 18.628], [-10.526, 3.829, 18.831], [-15.44, 0.255, 18.546], [-6.295, 3.354, 18.554], [-11.094, -0.174, 18.72], [-16.064, -3.835, 18.681], [-8.052, 5.773, 18.852], [-13.352, 2.56, 18.686], [-14.259, -6.402, 18.738], [-6.785, 4.039, 21.584], [-11.803, 0.548, 21.584], [-16.82, -2.943, 21.584], [-8.735, 6.657, 21.584], [-9.853, -2.07, 21.584], [-14.87, -5.561, 21.584], [-4.764, 6.439, 21.584], [-9.782, 2.948, 21.584], [-14.799, -0.543, 21.584], [-6.714, 9.058, 21.584], [-7.832, 0.33, 21.584], [-12.849, -3.161, 21.584], [-3.302, 4.476, 24.518], [-8.319, 0.984, 24.518], [-13.337, -2.507, 24.518], [-5.252, 7.094, 24.518], [-10.269, 3.603, 24.518], [-15.286, 0.112, 24.518], [-6.298, 3.385, 24.518], [-11.315, -0.106, 24.518], [-16.333, -3.598, 24.518], [-8.248, 6.003, 24.518], [-13.265, 2.512, 24.518], [-14.383, -6.216, 24.518]]}, "work_of_adhesion_is_capped": "The calculated work to part is larger than the metal's own work of cohesion, so the work of adhesion is the latter. The work to part is the interface's, and a margin of under about 0.1 J/m² doesn't settle which would break first.", "notes_on_the_results": {"known_limit": "The work to part is the strained film's, while the metal's surface energy is the unstrained one. The contact angle, the cap on the work of adhesion and any interface energy therefore mix the two, and may be biased where the strain changes the film's area by over 5%, as it does in this cell. The size of that bias wasn't calculated. ", "warnings": ["The first layer's atoms have moved sideways against one another by 0.7 Å in rms, so that layer has turned or rearranged under the rest of the film, and the results are for that structure. In PET-MAD this placing takes 2.75 J/m² to part, against a median of 2.74 for all 16."]}, "run_times": ["search of a film's placings with PET-MAD (146 atoms): 149 s on 16 vCPUs (AMD EPYC).", "r²SCAN+rVV10 relaxation of a slab, 6 runs (48 to 146 atoms): 52 to 1,285 s each on 16 vCPUs (AMD EPYC)."]}